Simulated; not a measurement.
{"property": "XPS core-level shifts at a defect", "host": "4H-SiC", "formula": "SiC", "space_group": "P6_3mc", "defect": "B on a site of C next to an interstitial F", "symbol": "B_C–F_i(+2)", "charge": 2, "series": ["Core-level shifts of F in 4H-SiC", "Core-level shifts of the host's atoms around a guest on a site of C next to an interstitial F in 4H-SiC"], "method": "Every value is calculated by DFT, and not measured, in the plane-wave PAW program VASP 6.6.1. The cell has 160 sites, on a lattice from r²SCAN in our DFT code, with one mean-value k-point, a cutoff of 410 eV and the PAW files B_GW, C, F and Si_GW. The start is the lowest state of this charge in an earlier search of many sites, shapes and spins, in r²SCAN and HSE06. Its relaxation is in the meta-GGA r²SCAN, as a closed shell. That state's bonds, charges and core levels are used to choose at most three atoms, within 5.5 Å of the defect. On that structure, r²SCAN, the screened hybrid HSE06 and the GGA PBEsol give each one's binding energy as the difference of two total energies (ΔSCF), without and with a whole core hole. Its electron leaves the cell, the valence electrons relax, and the atoms and the other core electrons are held. The hole has no spin, and there is no spin–orbit coupling. Such an energy holds a constant of the PAW file, so only its shift is given, from a reference in the same supercell. Our own code aligns each cell with the perfect one by its far atoms' core levels, and takes out the potential of a charged defect's images, as Kumagai and Oba's point charges (Phys. Rev. B 89, 195205) in the crystal's calculated static permittivity. Bader charges are from critic2, with the smooth valence density summed in the whole density's basins, so they can differ from all-electron ones. The warm-ups start from neutral atoms' density, which in a charged cell draws a harmless warning from VASP's mixer (BRMIX).", "definitions": "A positive shift is to a higher binding energy. It's that between two peaks of one sample, with one Fermi level, in the limit of few defects. A defect that moves the Fermi level also moves all the peaks together, which isn't counted. A charged defect's own potential is counted, with no screening by free carriers or by a nearby defect of the other sign. The initial-state part is from the Kohn–Sham core level in the ground state, and the screening part is the rest, which is negative where the electrons screen the hole better than at the reference. The final state is the one that an SCF with a closed shell reached, and there are no satellites, widths or intensities. Few atoms lie beside a dilute defect, so a shift doesn't show that its peak could be seen. A small v is a vacancy.", "lab_check": "This method missed its lab check, whose mark was a mean miss of 25%. On 36 shifts of a host's atom with one or two known bonds changed, r²SCAN's mean miss was 0.63 eV, or 56% of the measured shifts' mean size (59% in HSE06 and 52% in PBEsol). Of the 34 that were measured at 0.3 eV or more, it gave 33 the right sign and 1 almost no shift, but it gave the smaller shift of Si–H in silicon the wrong sign. All are lines of O, C, Si, Ge or As, so no metal's line was checked, and none was measured at a lone defect in a bulk crystal. They are of the same bond at a surface, at an interface or in a film, where its strain, screening and charge differ. Our shift was too large in 13 of the 14 where our defect was charged (mostly O–H), and too small in 15 of the 22 where it was neutral. On 6 shifts between two forms of a guest, mostly in heavily doped or implanted samples, r²SCAN's mean miss was 2.55 eV (89%), with every sign right. Most of that miss is from two shifts in SiO₂ between forms of opposite charge, which it made about 2.5 times too large.", "known_error": "In our tests in r²SCAN, a cell about twice as large moved 35 shifts at 16 charged defects by a mean 0.02 eV (1.5% of their mean size) and at most 0.08, and 12 shifts at 6 neutral ones by a mean 0.04 eV (6%) and at most 0.15, at a deep defect in silicon. A cutoff of 600 eV with harder PAW files for the light elements moved 20 shifts by a mean 0.01 eV (0.7%). Like atoms' core levels in the perfect cells differ by up to 0.04 eV, and mostly by under 0.01, so a shift of under 0.1 eV means little. Searching 61 defects again, with three times the random moves, found a lower state at 7 of their 183 stable charges (4%).", "notes": ["In our test on one pair of gas molecules, the frozen core of this PAW file for B made the B 1s shift 7% larger than all-electron ΔSCF's in PySCF.", "In our tests on a few gas molecules, the frozen core of this PAW file for Si made Si 2p shifts about 10% larger than all-electron ΔSCF's in PySCF with bonds to F or Cl, and about 20% with bonds to O."], "lines": [{"line": "B 1s", "atom": "B1", "which": "the defect's own B", "neighbours_in_r²SCAN": "1 F at 1.41 Å and 2 Si at 1.90 Å", "Bader_charge_in_r²SCAN_e": -0.58, "against": "the line of B_Si(-1) in the same crystal", "no_value": {"r²SCAN": "With the core hole, the far atoms feel about half of the usual charge or less, by a rough test of ours. So unless a filled defect level is only polarised, the valence band may have given the defect much of an electron, leaving a hole spread over the cell, whose energy this cell can't give."}}, {"line": "F 1s", "atom": "F2", "which": "the defect's own F", "neighbours_in_r²SCAN": "1 B at 1.41 Å and 1 Si at 1.85 Å", "Bader_charge_in_r²SCAN_e": -0.97, "against": "the line of F_C(+1) in the same crystal", "shift_eV": {"r²SCAN": 1.62, "HSE06": 1.72, "PBEsol": 1.57}, "agreement_between_methods": "The three methods agree on the sign. They span 0.15 eV, or 9% of their mean size.", "parts_in_r²SCAN_eV": {"initial_state": 1.61, "screening": 0.01}, "alignment_and_images_included_in_r²SCAN_eV": 0.36, "reference_sites_in_r²SCAN": [{"neighbours": "2 Si at 1.79 to 1.80 Å", "Bader_charge_e": -0.99}]}, {"line": "Si 2p", "atom": "Si3", "which": "the Si whose bonds the defect changes most, or one of several such, which is on or near a site of its own, 1.9 Å from the nearest part of the defect", "neighbours_in_r²SCAN": "3 C at 1.82 to 1.83 Å and 1 F at 1.85 Å", "Bader_charge_in_r²SCAN_e": 2.76, "against": "the line of Si on the same kind of site in the perfect crystal", "shift_eV": {"r²SCAN": 1.91, "HSE06": 1.99, "PBEsol": 1.78}, "shift_from_the_mean_line_of_all_its_sites_eV": {"r²SCAN": 1.93, "HSE06": 2.01, "PBEsol": 1.8}, "agreement_between_methods": "The three methods agree on the sign. They span 0.21 eV, or 11% of their mean size.", "parts_in_r²SCAN_eV": {"initial_state": 1.86, "screening": 0.05}, "alignment_and_images_included_in_r²SCAN_eV": 0.68, "reference_sites_in_r²SCAN": [{"share": 0.5, "neighbours": "4 C at 1.88 to 1.89 Å", "Bader_charge_e": 2.74, "shift_from_the_mean_eV": -0.02}, {"is_this_atom's": true, "share": 0.5, "neighbours": "4 C at 1.89 to 1.90 Å", "Bader_charge_e": 2.73, "shift_from_the_mean_eV": 0.02}]}], "structure_in_r²SCAN": {"shape": "One B lies 0.47 Å from a 4-fold site of C, with 1 F at 1.41 Å and 2 Si at 1.90 Å. One F lies 0.94 Å from a 4-fold site of C, with 1 B at 1.41 Å and 2 Si at 1.85 to 2.23 Å. Those two atoms are 1.41 Å apart. The site of C that holds B and F is of kind 2 of 2, which has 4 Si at 1.89 Å in the perfect crystal.", "largest_force_eV_per_Å": 0.03, "triplet_above_the_closed_shell_at_this_structure_and_k_point_eV": 1.5, "nearest_and_most_shifted_atoms": {"columns": "atom, x, y and z (Å from the defect's middle), Bader charge (e), and initial-state shift (eV; B 1s, C 1s, F 1s and Si 2p) from its own site in the perfect crystal, or for one of the defect's own atoms from its reference", "rows": ["B1 -0.527 0.302 0.355 -0.58 +1.84", "F2 0.527 -0.302 -0.354 -0.97 +1.61", "Si3 1.741 -1.001 0.858 +2.76 +1.86", "Si4 -0.185 2.101 0.857 +2.64 +0.12", "Si5 -1.921 -0.888 0.853 +2.65 +0.13", "Si6 -0.137 0.078 -2.445 +2.71 +1.82", "C7 1.415 -2.635 0.138 -2.73 +0.85", "C8 3.003 0.091 0.141 -2.73 +0.86", "C9 1.431 1.008 -2.434 -2.73 +0.90", "C10 -0.158 -1.742 -2.435 -2.73 +0.89", "C11 -1.754 2.824 0.149 -2.71 +0.65", "C12 -3.339 0.102 0.147 -2.71 +0.64", "Si13 2.951 0.085 -1.765 +2.75 +0.80", "Si14 1.400 -2.597 -1.768 +2.75 +0.80", "C15 -1.746 -0.811 2.725 -2.70 +0.73", "C16 -0.171 1.915 2.727 -2.70 +0.72", "C17 -1.713 0.985 -2.347 -2.72 +1.27", "C18 1.370 -0.788 2.638 -2.71 +1.27", "C19 -0.159 0.090 -4.808 -2.73 +1.33", "Si20 -1.759 1.010 -4.300 +2.72 +1.00"]}, "references": {"B_Si(-1)": "One B lies on a 4-fold site of Si, with 4 C at 1.77 to 1.78 Å. The site of Si that holds B is of kind 2 of 2, which has 4 C at 1.89 to 1.90 Å in the perfect crystal.", "F_C(+1)": "One F lies 0.86 Å from a 4-fold site of C, with 2 Si at 1.79 to 1.80 Å. The site of C that holds F is of kind 2 of 2, which has 4 Si at 1.89 Å in the perfect crystal."}, "primitive_cell_Å": ["3.0779 0.0000 0.0000", "-1.5390 2.6655 0.0000", "0.0000 0.0000 10.0772"], "supercell_matrix": [[0, 4, 0], [2, -1, -1], [-5, -2, 0]], "nearest_image_Å": 12.3}, "run_times": ["r²SCAN relaxation in VASP, with core levels and a triplet's single point, 3 runs (160 to 161 atoms): 277 to 634 s each on 16 vCPUs (AMD EPYC).", "r²SCAN relaxation of the perfect cell in VASP, with core levels and Bader charges (160 atoms): 369 s on 16 vCPUs (AMD EPYC).", "r²SCAN single point in VASP, and its Bader charges in critic2, 4 runs (160 to 161 atoms): 179 to 336 s each on 16 vCPUs (AMD EPYC).", "r²SCAN single points without a core hole and with each, in VASP, from a semilocal warm-up, 5 runs (160 to 161 atoms): 379 to 752 s each on 16 vCPUs (AMD EPYC, Intel Xeon).", "HSE06 single point without a core hole, in VASP, from a semilocal warm-up, 3 runs (160 to 161 atoms): 336 to 651 s each on 16 vCPUs (AMD EPYC, Intel Xeon).", "HSE06 single point with a core hole, in VASP, from a semilocal warm-up, 7 runs (160 to 161 atoms): 388 to 755 s each on 16 vCPUs (AMD EPYC).", "PBEsol single points without a core hole and with each, in VASP, from a semilocal warm-up, 4 runs (160 to 161 atoms): 191 to 330 s each on 16 vCPUs (AMD EPYC).", "PBEsol single point without a core hole, in VASP, from a semilocal warm-up (160 atoms): 72 s on 16 vCPUs (AMD EPYC)."]}